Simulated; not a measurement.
{"formula": "MgGeF6·6H2O", "space_group": "P2_1/c", "property": "relaxed structure and formation energy", "method": {"name": "r²SCAN+rVV10", "program": "dft", "known_error": "On molecular and organic crystals with hydrogen in our tests, none with a Hubbard U, it put 14 formation energies 0.1 eV per atom below their measured enthalpies, and made volumes 5% too small, on average. Its competing phases and elements may have used any of our builds. Put on one zero, their energies agreed within 0.13 meV per atom in nine of ten, but about one magnetic run in fifty ended in another state."}, "notes": ["The hull is built from a list of measured and predicted phases of these elements, in the same method. Most of those were relaxed by a learned potential and then loosely by DFT, which in a few left the potential's cell as it was.", "The formation energy leaves out zero-point energy, which matters with so much hydrogen.", "The cohesive energy is relative to free atoms, and not to free molecules.", "A label such as O1 counts that element's sites, in the structure's order.", "Our list of phases has no other structure of this formula, so none was compared.", "In a crystal of molecules, the gap in r²SCAN+rVV10 was typically 35 to 45% narrower than by G₀W₀ in our tests."], "structure": {"cell": {"a": 6.423, "b": 9.378, "c": 8.455, "beta": 98.89}, "sites": [["Mg", "2a", 0, 0, 0], ["Ge", "2d", 0.5, 0, 0.5], ["O", "4e", 0.0565, 0.0483, 0.7756], ["O", "4e", 0.164, 0.1769, 0.0908], ["O", "4e", 0.2765, 0.6158, 0.5329], ["H", "4e", 0.0442, 0.5738, 0.8178], ["H", "4e", 0.2699, 0.7183, 0.5158], ["H", "4e", 0.1929, 0.0386, 0.7411], ["H", "4e", 0.2364, 0.1797, 0.2003], ["H", "4e", 0.2449, 0.235, 0.0271], ["H", "4e", 0.3839, 0.5996, 0.6252], ["F", "4e", 0.2539, 0.5958, 0.9765], ["F", "4e", 0.3682, 0.1539, 0.4027], ["F", "4e", 0.4489, 0.066, 0.6905]], "relaxed_in": "r²SCAN+rVV10", "before_relaxation": {"source": "a measured one from the Crystallography Open Database", "space_group": "P2_1/c", "cell": {"a": 6.56, "b": 9.59, "c": 8.53, "beta": 99.9}, "sites": [["Mg", "2a", 0, 0, 0], ["Ge", "2d", 0.5, 0, 0.5], ["O", "4e", 0.0626, 0.039, 0.777], ["O", "4e", 0.179, 0.1666, 0.0901], ["O", "4e", 0.2592, 0.6249, 0.5464], ["H", "4e", 0.04, 0.57, 0.81], ["H", "4e", 0.17, 0.683, 0.59], ["H", "4e", 0.179, 0.01, 0.74], ["H", "4e", 0.24, 0.17, 0.198], ["H", "4e", 0.27, 0.217, 0.036], ["H", "4e", 0.38, 0.62, 0.629], ["F", "4e", 0.2627, 0.5949, 0.9673], ["F", "4e", 0.3686, 0.1502, 0.409], ["F", "4e", 0.4485, 0.0556, 0.6881]]}}, "values": {"formation_energy_eV_per_atom": -1.726, "energy_above_hull_meV_per_atom": 6, "cohesive_energy_eV_per_atom": 3.89, "band_gap_eV": 5.8, "gap_is_direct": true, "least_direct_gap_eV": 5.8, "density_g_per_cm3": 2.11, "volume_Å3_per_atom": 9.68, "magnetic_order": "none", "dimensions_of_bonding": 0, "is_polar": false, "nearest_neighbours_Å": {"O–H": 0.97, "H–F": 1.75, "Ge–F": 1.8, "Mg–O": 2.04}, "neighbours": {"Mg": "6 O (2 at 2.04, 2 at 2.05 and 2 at 2.06 Å) [MgO₆ octahedron]", "Ge": "6 F (4 at 1.80 and 2 at 1.81 Å) [GeF₆ octahedron]", "O1, O2 and O3": "2 H at 0.97 Å (107° apart) and 1 Mg at 2.04 to 2.06 Å", "H1, H2, H3, H4, H5 and H6": "1 O at 0.97 Å, facing 1 F at 1.75 to 1.80 Å (O–H···F 166 to 178°)", "F1, F2 and F3": "2 H at 1.75 to 1.80 Å (bonded to other atoms) and 1 Ge at 1.80 to 1.81 Å"}, "lowest_mixture_of_other_formulas": [{"formula": "(H3O)2GeF6·4H2O", "space_group": "P2_1/c", "share_of_atoms": 0.692, "formation_energy_eV_per_atom": -1.514, "structure_is_by_analogy": true}, {"formula": "H2O", "space_group": "R-3", "share_of_atoms": 0.154, "formation_energy_eV_per_atom": -1.067, "structure_is_from": "the Materials Project"}, {"formula": "MgF2", "space_group": "P4_2/mnm", "share_of_atoms": 0.115, "formation_energy_eV_per_atom": -3.872, "structure_is_from": "the Materials Project"}, {"formula": "GeO2", "space_group": "P4_2/mnm", "share_of_atoms": 0.038, "formation_energy_eV_per_atom": -1.903, "structure_is_from": "the Materials Project"}], "energy_above_that_mixture_meV_per_atom": 6}, "measured": ["The calculation began from the structure of COD 8103934 (Zeitschrift für Kristallographie 211, 936, 1996).", "Measured: volume 10.17 Å³/atom (diffraction)."], "notes_on_the_results": {"notes": ["DFT reaches this structure both by itself and after a learned potential has taken the relaxation's first steps. No distortion of lower symmetry was looked for, except any that an order of spins or orbitals brings, so the crystal may be unstable against one.", "The strongest bonds, judged by their lengths, form separate MgO₆H₁₂ and GeF₆ groups, and the shortest contact between those is H–F at 1.75 Å. Between atoms other than H it is O–F at 2.72 Å.", "The formation energy is relative to hcp Mg, diamond Ge, O₂ molecules, H₂ molecules and F₂ molecules.", "The relaxed crystal is itself among the listed phases, one from the Materials Project, and the Materials Project or the COD lists a sample in its space group.", "No moments survive from a start with parallel spins.", "The band gap is direct, at Γ."]}, "run_times": {"relaxation_and_ground_state": ["The learned potential PET-MAD, first guess at the structure, which DFT may not use (52 atoms): 27 s on 4 vCPUs (Intel Xeon).", "r²SCAN+rVV10 single point (52 atoms, 20 k-points, spin-polarised): 41 s on 4 vCPUs (Intel Xeon).", "r²SCAN+rVV10 single point (52 atoms, 20 k-points, spin-polarised): 8 s on 16 vCPUs (AMD EPYC).", "r²SCAN+rVV10 relaxation, 2 runs (52 atoms): 41 s (20 k-points, 9 steps) and 65 s (12 k-points, 10 steps) on 4 vCPUs.", "r²SCAN+rVV10 relaxation, 2 runs (52 atoms): 4 s (16 k-points, 3 steps) and 4 s (84 k-points, 2 steps) on one H100 GPU.", "r²SCAN+rVV10 single point with band energies (52 atoms, 24 k-points, bands at 70 k-points): 24 s on 16 vCPUs (AMD EPYC).", "r²SCAN+rVV10 single point with band energies (52 atoms, 24 k-points, bands at 5 k-points): 28 s on 4 vCPUs (Intel Xeon Platinum 8375C).", "Together these used 22 vCPU-minutes and 8 s of an H100."]}}